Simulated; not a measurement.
{"formula": "YCu4Ga8", "space_group": "I4/mmm", "property": "orbital make-up of the electronic states", "method": {"name": "r²SCAN, with Löwdin's projections of the states", "program": "our DFT code", "known_error": "In our tests on 61 crystals, our DFT code and VASP agreed within 0.05 eV on a centre and 1 point on a share nine times in ten, but another choice of orbitals often changes a share by 10 to 60% of itself, and typically moves a centre by 0.1 eV, or by 0.3 for an early metal's d and 0.7 for a metal's p."}, "notes": ["Our DFT code projects the states on free atoms' orbitals, made orthogonal by Löwdin's method, and our own script averages over energy, so counts and shares are approximate.", "A shell's centre is the mean energy of the middle 80% of its filled states, over all its element's atoms, and its marks are the means around their 10% and 90% points. Its count includes its share of the bonds, so a formally empty shell has one too.", "Energies are from the Fermi level, and states are counted down to −12 eV, or −17 for Y 4d, Ga 4s and Ga 4p. A shell may have gaps between its marks, so its centre is a mean and needn't be a level. Weight in a distant band can pull a mark far out, and the centre too.", "Densities of states are of both spins, and are converged to about 5%, except beside narrow peaks and in dips. Those at the Fermi level are averaged over about 0.1 eV, so beside a steep edge they take in its tail.", "The rest of the states lies in shells that aren't named, such as most elements' outer s, or in no orbital, as between the atoms. Most metals' empty p shells aren't projected on, so their neighbours' counts and shares take in part of that weight.", "The d shell of Y is wide enough to take in part of the neighbours' states, so its weight in the filled states and at the Fermi level can be too high."], "values": {"filled_shells": {"Y 4d": {"electrons_per_atom": 2.4, "centre_eV": -2.99, "lower_mark_eV": -7.7, "upper_mark_eV": -0.5}, "Cu 3d": {"electrons_per_atom": 9.7, "centre_eV": -4.0, "lower_mark_eV": -5.1, "upper_mark_eV": -2.9}, "Ga 4s": {"electrons_per_atom": 1.1, "centre_eV": -6.87, "lower_mark_eV": -10.9, "upper_mark_eV": -1.5}, "Ga 4p": {"electrons_per_atom": 2.2, "centre_eV": -4.54, "lower_mark_eV": -9.4, "upper_mark_eV": -1.1}}, "states_at_the_fermi_level_per_eV_per_atom": 0.29, "mean_states_per_eV_per_atom_in_ranges_from_the_fermi_level": {"−1.5 to 0 eV": 0.26, "−0.3 to 0 eV": 0.26, "0 to 0.3 eV": 0.27, "0 to 1.5 eV": 0.35}, "shares_at_the_fermi_level_percent": {"Ga 4p": 43, "Ga 4s": 24, "Y 4d": 14, "Cu 3d": 11, "the rest": 9}, "states_at_the_fermi_level_per_eV_per_atom_of_its_element": {"Y 4d": 0.5, "Cu 3d": 0.099, "Ga 4s": 0.11, "Ga 4p": 0.2}}, "structure": {"cell": {"a": 8.72, "c": 5.211}, "sites": [["Y", "2a", 0, 0, 0], ["Cu", "8f", 0.25, 0.25, 0.25], ["Ga", "8i", 0.3468, 0, 0], ["Ga", "8j", 0.2823, 0.5, 0]], "relaxed_in": "r²SCAN", "starting_structure": "a calculated one from the Alexandria database"}, "ground_state": {"method": "r²SCAN", "program": "our DFT code", "energy_above_hull_meV_per_atom": 57, "magnetic_order": "none"}, "notes_on_the_results": {"notes": ["Within 1.5 eV of the Fermi level the density of states, per eV and atom and averaged over about 0.1 eV, is highest (0.45) at +1.25 eV. Within 1.5 eV of the Fermi level it is lowest (0.23) at −1.15 eV."]}, "run_times": {"this_property": ["Our DFT code, r²SCAN single point with density of states (13 atoms, 8×8×8 k-mesh, 15×15×15 k-mesh for the density of states): 24 s on 16 vCPUs (AMD EPYC)."]}}